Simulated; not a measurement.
{"formula": "Ta4MoSe10", "space_group": "R3m", "property": "relaxed structure and formation energy", "method": {"name": "r²SCAN+rVV10", "program": "dft", "known_error": "On layered crystals in our tests, it missed measured formation enthalpies by 0.08 eV per atom and volumes by 1.9% on average. Its competing phases and elements may have used any of our builds. Put on one zero, their energies agreed within 0.13 meV per atom in nine of ten, but about one magnetic run in fifty ended in another state."}, "notes": ["A learned potential took the relaxation's first steps, and DFT finished it. No distortion of lower symmetry was looked for, except any that an order of spins or orbitals brings, so the crystal may be unstable against one.", "The values with spin–orbit coupling rest on a further run, with no atom moved and the spins started along c. All the others leave it out.", "The hull is built from a list of measured and predicted phases of these elements, in the same method. Most of those were relaxed by a learned potential and then loosely by DFT, which in a few left the potential's cell as it was.", "In our tests the cohesive energies of 22 transition metals missed by 0.4 eV per atom on average, and a compound carries its elements' errors in proportion.", "The states at the Fermi level are averaged over about 0.1 eV.", "A label such as Ta1 counts that element's sites, in the structure's order.", "The formation energy is relative to bcc Ta, bcc Mo and trigonal Se.", "The magnetic orders were compared without spin–orbit coupling, which is strong on Ta, and can change which is lowest."], "caution": "Some of these results are doubtful; see the notes after them.", "values": {"formation_energy_eV_per_atom": -0.893, "energy_above_hull_meV_per_atom": 11, "cohesive_energy_eV_per_atom": 5.32, "band_gap_eV": 0.0, "states_at_fermi_level_per_eV_per_atom": 0.39, "unenhanced_sommerfeld_coefficient_mJ_per_K2_per_mol_of_atoms": 0.92, "density_g_per_cm3": 8.12, "volume_Å3_per_atom": 21.95, "magnetic_order": "ferromagnetic", "kind_of_order_is_decided_in_this_method": false, "net_moment_μB_per_formula_unit": 2.86, "formation_energy_with_spin_orbit_eV_per_atom": -0.892, "band_gap_with_spin_orbit_eV": 0.0, "states_at_fermi_level_with_spin_orbit_per_eV_per_atom": 0.43, "dimensions_of_bonding": 2, "is_polar": true, "nearest_neighbours_Å": {"Mo–Se": 2.55, "Ta–Se": 2.59}, "neighbours": {"Ta1, Ta2, Ta3 and Ta4": "6 Se at 2.59 Å and 6 Ta at 3.43 Å [TaSe₆ trigonal prism]", "Mo": "6 Se (3 at 2.55 and 3 at 2.56 Å) [MoSe₆ trigonal prism]", "Se1, Se2, Se3, Se4, Se7, Se8, Se9 and Se10": "3 Ta at 2.59 Å", "Se5 and Se6": "3 Mo at 2.55 to 2.56 Å"}, "shortest_distances_of_other_pairs_Å": {"Mo–Mo": 3.43}, "lowest_mixture_of_other_formulas": [{"formula": "TaSe2", "space_group": "P6_3/mmc", "share_of_atoms": 0.6, "formation_energy_eV_per_atom": -0.938, "structure_is_from": "the Materials Project"}, {"formula": "TaMoSe4", "space_group": "Pm", "share_of_atoms": 0.4, "formation_energy_eV_per_atom": -0.851, "structure_is_from": "our own calculations"}], "energy_above_that_mixture_meV_per_atom": 10}, "structure": {"cell": {"a": 3.427, "c": 97.103}, "sites": [["Ta", "3a", 0, 0, 0], ["Ta", "3a", 0, 0, 0.1993], ["Ta", "3a", 0, 0, 0.4004], ["Ta", "3a", 0, 0, 0.5996], ["Mo", "3a", 0, 0, 0.8], ["Se", "3a", 0, 0, 0.0498], ["Se", "3a", 0, 0, 0.0843], ["Se", "3a", 0, 0, 0.2491], ["Se", "3a", 0, 0, 0.2836], ["Se", "3a", 0, 0, 0.45], ["Se", "3a", 0, 0, 0.4833], ["Se", "3a", 0, 0, 0.6495], ["Se", "3a", 0, 0, 0.6839], ["Se", "3a", 0, 0, 0.8488], ["Se", "3a", 0, 0, 0.8832]], "relaxed_in": "r²SCAN+rVV10", "before_relaxation": {"source": "a calculated one from the Materials Project", "space_group": "R3m", "cell": {"a": 3.444, "c": 101.764}, "sites": [["Ta", "3a", 0, 0, 0], ["Ta", "3a", 0, 0, 0.1999], ["Ta", "3a", 0, 0, 0.4001], ["Ta", "3a", 0, 0, 0.6], ["Mo", "3a", 0, 0, 0.8], ["Se", "3a", 0, 0, 0.0501], ["Se", "3a", 0, 0, 0.0833], ["Se", "3a", 0, 0, 0.2501], ["Se", "3a", 0, 0, 0.2833], ["Se", "3a", 0, 0, 0.4506], ["Se", "3a", 0, 0, 0.4827], ["Se", "3a", 0, 0, 0.6501], ["Se", "3a", 0, 0, 0.6833], ["Se", "3a", 0, 0, 0.85], ["Se", "3a", 0, 0, 0.8832]]}}, "notes_on_the_results": {"notes": ["Through its 6 Se, each Ta shares edges with 6 Ta. Through its 6 Se, Mo shares edges with 6 Mo.", "The strongest bonds, judged by their lengths, form layers, and the shortest contact between those is Se–Se at 3.70 Å.", "The crystal lies 11 meV per atom above another structure of this formula, one from the Materials Project in space group Cm. That structure has a formation energy of −0.904 eV per atom and 21.9 Å³ per atom, and is listed with 15 atoms in its primitive cell. On its own mesh of k-points, that structure's gap is zero in r²SCAN+rVV10 (a full calculation may find another magnetic order, and a gap that differs by about 1 eV).", "The magnetic order is undecided, since the lowest states are too close to rank with confidence. DFT often gives a metal weak moments that the real one lacks, so this one's may not be real."]}, "run_times": {"relaxation_and_ground_state": ["The learned potential PET-MAD, first guess at the structure, which DFT may not use (15 atoms): 11 s on 4 vCPUs (Intel Xeon).", "r²SCAN+rVV10 single point, 2 runs (15 atoms): 10 s (100 k-points, light settings) and 24 s (49 k-points, spin-polarised) on 4 vCPUs (AMD EPYC).", "r²SCAN+rVV10 single point, 32 runs (spin-polarised, light settings): from 8 s (15 atoms, 100 k-points) to 2.5 min (30 atoms, 100 k-points) on 16 vCPUs, summing to 30 min.", "r²SCAN+rVV10 relaxation, 5 runs (spin-polarised): from 36 s (15 atoms, 121 k-points, 7 steps) to 3.9 min (30 atoms, 256 k-points, 4 steps) on 16 vCPUs, summing to 8.1 min.", "r²SCAN+rVV10 single point with band energies (15 atoms, 512 k-points, bands at 91 k-points, spin-polarised): 48 s on 16 vCPUs (AMD EPYC).", "r²SCAN+rVV10 single point with density of states (15 atoms, 100 k-points, 800-point k-mesh for the density of states, spin-polarised): 25 s on 16 vCPUs (AMD EPYC).", "r²SCAN+rVV10+SOC single point with density of states (15 atoms, 100 k-points, 800-point k-mesh for the density of states): 2.9 min on 16 vCPUs (AMD EPYC).", "Together these used 11 vCPU-hours."]}}